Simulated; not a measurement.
{"material": "amorphous Fe₄₀B₃₀Co₃₀", "nominal_atomic_percent": {"B": 30.0, "Co": 30.0, "Fe": 40.0}, "how_its_cells_were_made": "The learned potential PET-OMat-S 1.0 cooled 4 melts of about 100 atoms (starting temperature 2700 to 2800 K) at 73 to 77 K/ps, with its pressure corrected to DFT's, to 45% of their starting temperature, and then to 300 K in a few ps. VASP, in r²SCAN at one k-point, with collinear spin from a ferromagnetic start, then relaxed each glass's atoms and volume at 0 K. So fast a quench leaves more disorder than a real glass has, and the composition may really crystallise or unmix.", "cell": "Number 1 of 4. One cell's values scatter about the glass's.", "atoms_in_the_cell": {"B": 30, "Co": 30, "Fe": 40}, "structure": {"method": "A learned potential's quench, relaxed in r²SCAN by VASP.", "cubic_cell_side_angstrom": 9.835, "positions_angstrom": {"B": [[1.46, 0.15, 1.13], [1.87, 8.88, 2.6], [5.83, 2.12, 4.4], [6.51, 4.67, 7.2], [7.94, 8.38, 8.38], [2.97, 5.33, 0.71], [5.33, 4.87, 5.96], [4.06, 2.19, 8.22], [8.76, 2.86, 6.21], [2.79, 2.2, 5.6], [7.32, 1.64, 3.56], [2.75, 6.61, 4.55], [8.4, 7.45, 4.31], [5.52, 7.78, 3.3], [9.64, 0.59, 7.69], [8.3, 9.3, 0.39], [0.09, 0.14, 4.97], [7.02, 3.29, 1.04], [9.7, 4.09, 2.98], [9.27, 6.96, 5.85], [7.87, 2.34, 9.6], [4.0, 2.19, 1.35], [8.78, 5.48, 9.32], [2.24, 5.08, 7.23], [0.92, 2.98, 0.04], [0.11, 2.61, 2.16], [3.08, 5.15, 8.78], [5.17, 0.72, 1.31], [2.36, 9.1, 8.29], [6.15, 7.18, 0.76]], "Co": [[0.9, 4.68, 8.75], [6.89, 6.09, 3.64], [6.6, 8.36, 4.79], [1.95, 2.05, 1.49], [1.29, 4.48, 1.49], [8.97, 3.8, 0.76], [3.05, 3.31, 9.72], [2.48, 3.1, 7.38], [3.34, 0.41, 2.36], [0.72, 3.96, 6.04], [4.8, 4.15, 8.12], [5.5, 0.81, 7.67], [7.27, 8.1, 2.25], [9.55, 1.26, 0.61], [1.42, 5.25, 3.86], [1.34, 6.37, 6.04], [7.09, 3.79, 5.35], [4.26, 8.49, 8.31], [7.07, 2.63, 7.5], [3.14, 0.72, 7.08], [9.07, 2.38, 4.29], [8.22, 7.32, 0.24], [7.15, 4.24, 9.1], [3.85, 2.09, 3.91], [7.08, 5.52, 1.28], [8.36, 9.67, 3.78], [9.35, 6.94, 7.88], [7.91, 0.59, 8.53], [0.65, 6.53, 0.36], [4.79, 6.53, 4.86]], "Fe": [[0.81, 1.6, 6.22], [3.12, 8.16, 6.07], [3.2, 4.51, 5.31], [1.56, 2.87, 3.89], [7.35, 0.94, 1.45], [1.53, 1.16, 8.8], [6.2, 9.1, 9.65], [8.54, 8.87, 6.29], [0.7, 7.98, 4.22], [9.02, 5.22, 4.68], [2.23, 0.28, 4.68], [5.27, 4.25, 3.93], [7.12, 6.36, 6.03], [4.13, 6.23, 7.12], [3.57, 8.27, 3.68], [5.8, 0.16, 3.26], [2.18, 6.75, 2.27], [4.69, 8.48, 1.49], [7.27, 1.09, 5.68], [4.62, 6.15, 2.33], [7.61, 3.84, 2.97], [9.2, 6.13, 2.39], [2.03, 7.02, 8.26], [6.6, 6.49, 8.54], [4.79, 0.24, 5.41], [4.88, 2.68, 6.19], [2.44, 8.4, 0.46], [5.73, 2.09, 9.63], [0.25, 8.9, 9.12], [5.71, 2.47, 2.36], [3.7, 0.61, 9.65], [0.99, 8.97, 6.73], [9.76, 8.54, 1.82], [4.37, 6.61, 9.67], [3.33, 4.01, 2.49], [0.62, 0.72, 3.01], [8.61, 4.82, 7.19], [6.23, 8.53, 7.07], [9.43, 2.67, 8.2], [5.1, 4.28, 0.82]]}}, "density": {"method": "The volume that VASP's r²SCAN gave after the learned potential's quench.", "known_error": "Against 31 measured amorphous metals it was 3% high on average, and its root-mean-square error in a change was 9%.", "g_per_cm3": 7.55}}